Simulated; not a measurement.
{"formula": "Ba4Zr3O10", "space_group": "I4/mmm", "property": "vacancy", "of": {"defect": "Zr vacancy", "site": ["Zr", "4e", 0, 0, 0.1399], "charge": 0}, "method": {"name": "r²SCAN supercell, relaxed in a fixed cell", "program": "dft", "known_error": "In 25 pure metals the vacancy's energy was 0.3 eV from the measured one on average and up to 1.1 eV off, and five vacancies other than O's in compounds with a gap were 0.2 to 1.1 eV too low; no alloy or metallic compound was checked, and of magnetic compounds only two oxides, whose O vacancies were 0.3 and 0.9 eV too high."}, "notes": ["It is in a supercell of 136 atoms that repeats every 11.9 Å.", "In the compound the chemical potential of Zr is at most its element's, and wherever it is lower, the vacancy costs less by as much.", "Only the neutral defect was calculated, though in a crystal with a gap a charged one may cost less.", "An element's sites are numbered in the order in which the structure lists them.", "The remaining notes are on the crystal's structure and ground state.", "The gap in r²SCAN is typically 20 to 30% too narrow, by our tests."], "caution": "Some of these results are doubtful; see the notes after them.", "values": {"formation_energy_with_its_atom_put_in_its_element_eV": 15.66, "element_as": "ω-Zr (space group P6/mmm, lower in r²SCAN than its usual form)", "change_of_net_moment_muB": 0.0}, "structure": {"cell": {"a": 4.204, "c": 30.258}, "sites": [["Ba", "4e", 0, 0, 0.2963], ["Ba", "4e", 0, 0, 0.4311], ["Zr", "2a", 0, 0, 0], ["Zr", "4e", 0, 0, 0.1399], ["O", "4c", 0, 0.5, 0], ["O", "4e", 0, 0, 0.0695], ["O", "4e", 0, 0, 0.2089], ["O", "8g", 0, 0.5, 0.139]], "relaxed_in": "r²SCAN", "starting_structure": "a calculated one from the Alexandria database"}, "ground_state": {"method": "r²SCAN", "program": "dft", "energy_above_hull_meV_per_atom": 0, "magnetic_order": "none"}, "notes_on_the_results": {"notes": ["Those differ slightly, which adds to the error of any difference between the runs, and can by itself fail a check.", "Of the sites that DFT relaxed, the cheapest is Zr2. With no atom moved, it would take 19.92 eV in a run without spin, and perhaps far less with spin.", "Relaxing moves the nearest atoms: 6 O by between 1.03 Å inwards and 0.18 Å outwards. That counts only the distance from the site, and the whole move is up to 1.89 Å. The distances that shorten by 0.4 Å or more, to under 3.6 Å, are 2 O–O from 2.98 to 1.46 Å, 1 Ba–O from 5.09 to 3.24 Å, 1 O–O from 2.98 to 2.40 Å and 1 O–O from 4.20 to 2.91 Å.", "The crystal's gap in r²SCAN is 3.72 eV, and the vacancy leaves 2.0 electrons in it, about 0.3 eV above the valence band. Further filled levels lie up to about 0.1 eV above the valence band.", "A learned potential (PET-OMat) gave DFT its first guesses. It also pushed the atoms around this vacancy to look for other minima, and the lowest that it reached in that way led DFT to the form that counts. Such a search can miss a still lower one. Eight further starting structures for DFT, on one of the sites, had a new bond or two between the vacancy's anions, or one anion moved into the empty site. Those gave no clearly lower form. Also relaxed: Zr2 from a starting structure with bonded anions, 0.28 eV higher (its largest move is O's 1.71 Å, its shortest new contact is O–O at 1.45 Å and its highest filled level lies about 0.7 eV above the valence band); Zr2 from a starting structure with an anion in the empty site, 0.43 eV higher (its largest move is O's 1.78 Å, its shortest new contact is O–O at 1.45 Å and its highest filled level lies about 0.4 eV above the valence band); Zr2 from a starting structure with bonded anions, 0.68 eV higher (its largest move is O's 0.82 Å and its shortest new contact is O–O at 1.33 Å); Zr2 from its first guess, 1.43 eV higher; Zr1 from a pushed guess, 1.67 eV higher; Zr2 from a starting structure with bonded anions, 1.67 eV higher; Zr1 from its first guess, 2.20 eV higher; Zr2 from a starting structure with bonded anions, 2.71 eV higher."]}, "run_times": {"this_property": ["The learned potential PET-OMat, relaxations of a supercell with a vacancy (135 atoms, 2 defect positions): 3.8 min on 16 vCPUs (AMD EPYC).", "r²SCAN relaxation in a fixed cell, 19 runs (6 k-points): from 51 s (135 atoms, 5 steps) to 12 min (135 atoms, spin-polarised, 18 steps) on 16 vCPUs (AMD EPYC), summing to 90 min.", "r²SCAN single point, 30 runs (135 atoms): from 69 s (6 k-points) to 3.7 min (6 k-points, spin-polarised) on 16 vCPUs (AMD EPYC), summing to 60 min.", "r²SCAN single point, 2 runs (17 atoms): 13 s (48 k-points) and 15 s (72 k-points) on 4 vCPUs (AMD EPYC).", "r²SCAN single point (135 atoms, 6 k-points, spin-polarised): 10 min on 16 vCPUs (AMD EPYC).", "Together these used 44 vCPU-hours.", "Its runs, timed or not, include those on the perfect crystal, but not any shared ones behind its element's energy."]}}